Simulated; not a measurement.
{"molecule": "CuCp(CNMe)", "what": "The cross section and rate for the ionisation of (cyclopentadienyl)(methyl isocyanide)copper by electrons, with its polarisability, in the gas", "formula": "C7H8CuN", "ligands": {"Cp": "cyclopentadienyl", "CNMe": "methyl isocyanide"}, "about": "Each species is calculated as one molecule in vacuum, in its lowest form found. Molecules are chosen to fill series, and some have never been made.", "series": ["The ions of MCp(CNMe), in the gas", "The ions of Cu(CNMe)X, in the gas", "The ions of CuCpL (L neutral), in the gas"], "method": {"structure": "The lowest form found of the neutral, a singlet, from starts that the learned potential OrbMol-v2 proposed. It was relaxed in ωB97X-D3(BJ), in PySCF.", "cross_section": "The binary-encounter-Bethe (BEB) model of Kim and Rudd (Phys. Rev. A 50, 3954), a formula with no fitted constant, on the binding and kinetic energies of Hartree–Fock orbitals from PySCF 2.15.1. Those are in def2-TZVP. The level with the largest share (95%) of the orbital that ωB97X-D3(BJ)'s ion lacks is moved to ωB97M-V's vertical ionisation energy, as is any that lies above that, and the others keep Hartree–Fock's energies, which are often too deep. The rates depend strongly on those levels, so they're rougher than the peak. It's the total over all the ions that a collision gives, but leaves out excitation followed by autoionisation. Orbitals of like energies are listed together. Atoms beyond Ne have that basis uncontracted, and SBKJC core potentials, after Huo and Kim (Chem. Phys. Lett. 319, 576). Ionisation from those cores is left out.", "on_G₀W₀'s_levels": "The same sum, on ωB97X-D3(BJ)'s orbitals in that basis, with their binding energies from PySCF's G₀W₀ (density-fitted, by analytic continuation), and with no level moved. Each estimates a band of the photoelectron spectrum, without spin–orbit coupling, though beyond about 20 eV a real band often breaks up into satellites. Levels that DFT puts deeper than 40 eV only keep DFT's energies, and are marked so. A level's make-up is Löwdin's, in the free atoms' orbitals.", "dipole_and_polarisability": "ωB97M-V without its VV10 term, in PySCF, with all electrons in x2c-TZVPPall and diffuse functions. The polarisability is the electronic part alone, from the dipole in small static fields."}, "checks_against_measurements": ["On 1 measured peak cross section of a transition metal's compound, BEB on Hartree–Fock's levels is off by 0.30 Å² (2.0%), but that is too few to judge. BEB on G₀W₀'s levels is off by 9.7%.", "The rates, and the cross sections away from the peak, aren't checked.", "On 23 measured first photoelectron bands of transition metals' compounds (mostly closed shells), G₀W₀ is off by a mean of 0.25 eV (2.6%) and at most 0.7 eV, which passes the limit of 5% that was set beforehand. Their deeper levels aren't checked.", "On 16 measured polarisabilities (of hydrides, halides, three metallocenes and OsO4), ωB97M-V is off by a mean of 0.31 Å³ (3.6%), which passes the limit of 6% that was set beforehand, as do its trends. It had no case like this one, so this counts as unchecked."], "vertical_ionisation_energy_eV": {"ωB97M-V": 7.11, "PBE0-D3(BJ)": 7.05, "r²SCAN-D4": 7.04, "B2GP-PLYP-D3(BJ)": 7.19}, "Hartree–Fock_orbitals_[binding_eV,kinetic_eV,electrons]": [[7.2, 43.2, 4, "moved to the ionisation energy"], [11.7, 203.3, 2], [12.6, 173.6, 4], [12.9, 180.8, 4], [13.4, 28.9, 2], [13.4, 109.4, 4], [14.0, 36.1, 4], [14.6, 95.8, 4], [17.0, 70.6, 2], [18.2, 29.4, 4], [18.3, 33.7, 2], [19.1, 36.3, 4], [20.9, 43.9, 2], [25.0, 41.6, 4], [28.8, 44.0, 2], [30.7, 38.0, 2], [35.7, 58.7, 2], [91.8, 137.5, 6], [140.5, 72.2, 2], [305.7, 435.9, 14], [425.5, 601.7, 2]], "BEB_cross_section_Å²": {"8 eV": 0.431, "10 eV": 1.41, "12 eV": 2.26, "15 eV": 3.84, "20 eV": 7.15, "30 eV": 12.7, "50 eV": 17.8, "70 eV": 19.3, "100 eV": 19.4, "200 eV": 16.3, "500 eV": 10.2, "1000 eV": 6.41}, "its_peak": {"eV": 84, "Å²": 19.5}, "BEB_rate_coefficient_for_Maxwellian_electrons_m³_per_s": {"kT = 2 eV": {"value": 1.5e-15, "with_the_methods'_highest_and_lowest_ionisation_energies": [1.4e-15, 1.5e-15]}, "kT = 3 eV": {"value": 7.1e-15, "with_the_methods'_highest_and_lowest_ionisation_energies": [6.8e-15, 7.3e-15]}, "kT = 5 eV": {"value": 3.2e-14, "with_the_methods'_highest_and_lowest_ionisation_energies": [3.1e-14, 3.3e-14]}, "kT = 10 eV": {"value": 1.4e-13, "with_the_methods'_highest_and_lowest_ionisation_energies": [1.4e-13, 1.4e-13]}}, "on_G₀W₀'s_levels": {"G₀W₀_levels_[binding_eV,kinetic_eV,electrons,make-up]": [[7.1, 67.5, 4, "83% C 2p"], [8.8, 216.9, 2, "78% Cu 3d"], [9.3, 255.6, 4, "97% Cu 3d"], [9.7, 190.3, 4, "70% Cu 3d, 21% C 2p"], [12.2, 39.3, 4, "77% C 2p"], [12.3, 30.4, 2, "89% C 2p"], [12.9, 39.6, 4, "63% C 2p, 24% H 1s"], [13.2, 54.4, 4, "45% C 2p, 29% N 2p"], [14.8, 59.8, 2, "48% C 2p, 26% C 2s"], [16.6, 29.8, 2, "54% C 2p, 29% H 1s"], [17.0, 30.1, 4, "50% C 2p, 23% N 2p"], [17.0, 36.8, 4, "48% C 2p, 25% C 2s"], [19.1, 44.0, 2, "32% C 2p, 22% N 2p"], [21.5, 42.3, 4, "55% C 2s, 30% C 2p"], [25.5, 45.9, 2, "40% C 2s, 37% N 2p"], [25.9, 38.5, 2, "63% C 2s, 25% C 2p"], [30.5, 59.2, 2, "50% N 2s, 25% C 2s"], [78.8, 137.3, 6, "100% Cu 3p", "DFT's"], [122.6, 72.0, 2, "98% Cu 3s", "DFT's"], [279.7, 435.5, 14, "99% C 1s", "DFT's"], [394.0, 601.1, 2, "99% N 1s", "DFT's"]], "BEB_cross_section_Å²": {"8 eV": 0.301, "10 eV": 1.11, "12 eV": 2.09, "15 eV": 4.42, "20 eV": 8.8, "30 eV": 15.5, "50 eV": 21.4, "70 eV": 23.0, "100 eV": 22.9, "200 eV": 19.1, "500 eV": 11.9, "1000 eV": 7.47}, "its_peak": {"eV": 82, "Å²": 23.2}, "BEB_rate_coefficient_for_Maxwellian_electrons_m³_per_s": {"kT = 2 eV": 1.3e-15, "kT = 3 eV": 7.2e-15, "kT = 5 eV": 3.6e-14, "kT = 10 eV": 1.7e-13}, "agreement": "Its first level, at 7.11 eV, is within 1% of ωB97M-V's vertical ionisation energy without its spin–orbit shift. Its peak is 19% above that on Hartree–Fock's levels, and its rate at kT = 3 eV is 2% above theirs."}, "in_ωB97M-V": {"dipole_moment_D": 6.89, "mean_polarisability_Å³": 17.4}, "atoms_in_ωB97X-D3(BJ)_Å": "Cu 0.000 0.000 0.000; C -1.858 1.126 -0.443; C -1.644 1.129 0.967; C -0.413 1.801 1.224; C 0.134 2.213 -0.026; C -0.759 1.796 -1.056; H -2.721 0.704 -0.959; H -2.315 0.711 1.718; H 0.022 1.987 2.207; H 1.061 2.769 -0.168; H -0.634 1.977 -2.125; C 0.897 -1.593 -0.133; N 1.464 -2.602 -0.218; C 2.158 -3.836 -0.323; H 3.241 -3.657 -0.259; H 1.924 -4.310 -1.287; H 1.851 -4.503 0.495", "run_times": ["ωB97X-D3(BJ) relaxations of a neutral species, with its vibrations, and its single points in four functionals and with spin–orbit coupling, and its ions at that structure, its Hartree–Fock orbitals and its dipole in small fields, in PySCF (17 atoms): 1,094 s on 8 vCPUs (AMD EPYC).", "ωB97X-D3(BJ) single points of a neutral and its cation, with the neutral's Hartree–Fock orbitals and G0W0 levels, in PySCF (17 atoms): 202 s on 8 vCPUs (Intel Xeon)."]}